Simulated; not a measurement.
{"material": "amorphous Zn₄₃In₃₃Sn₂₄ oxide", "nominal_atomic_percent": {"In": 13.72, "O": 58.42, "Sn": 9.98, "Zn": 17.88}, "how_its_cells_were_made": "The learned potential PET-MAD-S 1.6 cooled 6 melts of about 101 atoms (starting temperature 3400 to 4000 K) at 75 to 87 K/ps, with its pressure corrected to DFT's, to 45% of their starting temperature, and then to 300 K in a few ps. VASP, in r²SCAN+rVV10 without spin, then relaxed each glass's atoms and volume at 0 K. Springs kept the hot anions from pairing. So fast a quench leaves more disorder than a real glass has, and the composition may really crystallise or unmix.", "cell": "Number 1 of 6. One cell's values scatter about the glass's.", "atoms_in_the_cell": {"In": 14, "O": 59, "Sn": 10, "Zn": 18}, "structure": {"method": "A learned potential's quench, last relaxed in r²SCAN+rVV10 by our DFT code.", "cubic_cell_side_angstrom": 10.888, "positions_angstrom": {"In": [[10.76, 3.36, 2.54], [6.14, 2.32, 7.92], [9.71, 10.58, 8.47], [5.09, 0.29, 3.1], [1.61, 4.46, 5.52], [1.94, 9.09, 7.45], [4.11, 5.21, 7.57], [3.17, 0.29, 9.61], [2.04, 8.68, 0.36], [0.62, 6.13, 8.48], [8.15, 8.48, 3.34], [7.77, 2.82, 4.58], [0.42, 2.91, 10.01], [6.41, 5.75, 4.5]], "O": [[7.19, 4.23, 1.21], [5.26, 6.68, 2.95], [9.55, 10.08, 1.59], [4.28, 6.07, 9.45], [8.35, 7.43, 1.45], [4.2, 4.55, 0.88], [0.26, 10.33, 6.91], [1.49, 4.56, 9.69], [9.88, 7.57, 4.27], [1.05, 2.49, 5.69], [3.89, 1.28, 4.6], [3.33, 4.63, 4.38], [8.25, 4.81, 4.68], [5.14, 6.29, 6.15], [9.17, 3.99, 10.1], [7.25, 6.01, 9.87], [7.6, 0.94, 0.3], [9.75, 6.67, 10.01], [1.72, 2.56, 2.8], [0.31, 7.99, 1.46], [5.8, 10.18, 5.57], [10.01, 5.19, 1.87], [0.1, 5.01, 4.26], [2.03, 7.26, 3.76], [2.12, 10.72, 0.69], [0.44, 7.7, 7.14], [4.56, 1.74, 1.55], [10.6, 2.04, 0.8], [6.48, 1.73, 5.92], [5.17, 0.8, 9.28], [9.37, 1.93, 3.23], [10.87, 9.76, 10.07], [6.74, 9.8, 2.35], [3.43, 8.97, 5.92], [5.47, 9.16, 10.8], [5.87, 3.82, 4.0], [3.03, 9.13, 9.27], [4.46, 3.28, 7.05], [2.18, 5.57, 7.11], [1.65, 7.1, 9.98], [5.86, 8.56, 7.96], [8.65, 9.42, 6.87], [3.94, 9.52, 2.9], [6.76, 1.59, 3.08], [8.56, 10.4, 4.24], [7.63, 0.54, 8.27], [3.49, 7.3, 1.08], [8.25, 9.21, 9.7], [9.16, 1.47, 5.87], [6.94, 7.76, 4.86], [7.83, 3.53, 7.54], [2.58, 2.15, 10.31], [8.37, 6.58, 7.14], [10.27, 4.71, 7.39], [1.08, 10.57, 4.16], [10.66, 1.68, 8.48], [1.76, 5.38, 1.84], [2.8, 0.35, 7.52], [5.99, 3.33, 9.77]], "Sn": [[3.41, 5.99, 2.9], [9.63, 8.46, 0.19], [6.66, 10.51, 9.93], [8.49, 5.14, 8.47], [2.7, 5.65, 10.87], [0.29, 6.58, 2.91], [5.36, 8.27, 6.03], [7.62, 0.07, 6.08], [8.58, 5.58, 0.56], [8.16, 0.46, 2.25]], "Zn": [[5.16, 8.43, 1.78], [9.54, 5.85, 5.61], [2.41, 9.17, 4.02], [9.67, 2.81, 7.15], [4.69, 8.01, 9.44], [0.18, 0.18, 0.79], [1.15, 1.21, 7.06], [5.71, 5.14, 10.62], [10.31, 0.52, 4.56], [4.47, 3.08, 5.09], [10.22, 8.7, 5.92], [5.7, 3.25, 2.17], [2.58, 1.66, 1.42], [1.98, 1.4, 4.28], [7.75, 8.08, 8.1], [4.43, 2.68, 10.67], [7.68, 2.81, 10.74], [4.1, 0.14, 6.15]]}}, "density": {"method": "The volume that VASP's r²SCAN+rVV10 gave after the learned potential's quench.", "known_error": "It was 4% from the measured density (root mean square) in 45 oxide glasses and dense films.", "g_per_cm3": 6.32}, "thermal_conductivity": {"method": "Calculated by the harmonic theory of Allen and Feldman, in r²SCAN+rVV10 without spin, by our plane-wave PAW DFT code. That relaxed the cell's atoms again at its volume, to 0.003 eV/Å, and found its force constants by perturbation theory, at 500 eV and Γ. They were interpolated to 4×4×4 wavevectors, with the long-ranged forces of the Born charges. A mode's diffusivity sums its couplings to the others by the heat flux, and we gave that sum's delta function a Gaussian's standard deviation of 0.95 meV, which is four spacings of the lower half of the modes. The modes have Bose–Einstein statistics, and the structure is frozen at every temperature. Anharmonicity, the long free paths of sound waves, any electrons' heat and a film's interfaces are left out.", "known_error": "It usually reads low, and it failed its check on films. For about 55 bulk oxide glasses at room temperature, it gave a median 0.8 of the measured value, and 0.65 to 1.1 for eight in ten. About a quarter of those were measured as diffusivities, which we multiplied by our own heat capacities. For 19 oxide and nitride films the median was 0.8 too, but that range was 0.5 to 1.6, and it predicted the changes between one laboratory's films no better than assuming none. In–Zn and In–Ga–Zn oxides read 0.45 to 0.75, and no oxide of Hf or Zr could be checked. Other temperatures are nearly unchecked, and the cold values can be much lower still, as Si₃N₄'s was at 100 K.", "at_300_k_w_per_m_k": 0.765, "along_x_y_and_z_at_300_k_w_per_m_k": [0.76, 0.829, 0.708], "by_temperature_w_per_m_k": {"100 K": 0.446, "150 K": 0.575, "200 K": 0.663, "250 K": 0.724, "300 K": 0.765, "400 K": 0.816, "500 K": 0.843, "600 K": 0.859}}, "dielectric_response": {"method": "Perturbation theory in r²SCAN+rVV10 by our DFT code, on a shifted 2×2×2 mesh, with the ions' part from the harmonic modes at Γ. One soft mode can dominate that part in a cell.", "known_error": "These weren't themselves checked against measurements. In 356 oxide cells both constants were a median 2% above those of a method in VASP, whose static constant erred by about 25% against measured oxides. That one was 1.6 to 1.8 times too high for five of nine films with much La or Zr, and only 0.4 to 0.6 of the four highest measured constants, those of Nb₂O₅, SrTa₂O₆, LaLuO₃ and a bismuth borate.", "electronic_dielectric_constant": 4.41, "static_dielectric_constant": 15.7, "mean_born_charges_e": {"In": 3.24, "O": -2.1, "Sn": 3.95, "Zn": 2.17}}, "run_times": ["r²SCAN+rVV10 relaxation, perturbation theory with a field and Allen–Feldman sums in our DFT code (101 atoms): 722 s on 16 vCPUs (AMD EPYC)."]}